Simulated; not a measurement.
{"formula": "Cu2CdSnS4", "space_group": "I-42m", "property": "point defect", "of": {"defect": "Ni on Sn's site"}, "method": {"name": "DD-RSH-CAM supercell at one k-point, with the atoms relaxed from where r²SCAN left them after a search in PBEsol, and corrected for its size", "program": "VASP 6.6.1, with our DFT code for the band gap and the permittivities, and pydefect 0.10.1 for the correction", "known_error": "Only four levels of V to Ni in semiconductors were checked, which were 0.5 eV from measured ones on average and up to 1.2; those tests had no relaxation in the hybrid."}, "notes": ["Those differ slightly, which adds to the error of any difference between the runs, and can by itself fail a check.", "Charges from +2 to −4 were calculated, in a supercell of 48 atoms whose images lie 10.4 Å apart. There, at one mean-value k-point, away from Γ, VASP relaxed 33 defect structures with PBEsol, and then, with r²SCAN, the best at each charge that the defect held. A relaxation stops, often at its first step in the second functional, once it is predicted to gain under 4 meV more in the first or 8 meV in the second, and that gain is counted. One that runs out of steps may have up to 50 meV left. The size correction (after Kumagai and Oba) uses a static permittivity of 11.6 to 11.7 by axis, from our DFT code's perturbation theory with r²SCAN. That functional gives this crystal a direct gap of only 0.29 eV, so the permittivity is a rough one, from a coarse k-mesh that avoids the points of high symmetry.", "The remaining notes are on the crystal's structure and ground state.", "r²SCAN puts Cu's and Ag's filled d levels too high, so such a compound's gap is typically 0.6 to 1.1 eV too narrow, and can close."], "caution": "Some of these results are doubtful; see the notes after them.", "structure": {"cell": {"a": 5.582, "c": 10.882}, "sites": [["Cu", "4d", 0, 0.5, 0.25], ["Cd", "2a", 0, 0, 0], ["Sn", "2b", 0, 0, 0.5], ["S", "8i", 0.2416, 0.2416, 0.3603]], "relaxed_in": "r²SCAN", "starting_structure": "a calculated one from the Materials Project"}, "values": {}, "ground_state": {"method": "r²SCAN", "program": "our DFT code", "energy_above_hull_meV_per_atom": 6, "magnetic_order": "none"}, "notes_on_the_results": {"notes": ["VASP then relaxed the perfect cell and seven of the defect's structures in DD-RSH-CAM, on the same lattice. The perfect cell's atoms moved by up to 0.09 Å, which gained 0.40 eV, and the defect's structures were given the same moves beforehand. The valence-band top is the perfect cell's highest level, moved by r²SCAN's step from its k-point to the true top. The gap of 1.67 eV is DD-RSH-CAM's by our DFT code on r²SCAN's structure, plus the 0.19 eV by which relaxing widened it at the cell's k-point. These values leave out spin–orbit coupling, which narrows the ground state's gap by 0.03 eV. DD-RSH-CAM's share of exact exchange falls from 100% at short range to 10% at long range, which is the inverse of the crystal's electronic permittivity, and is half way between at 0.4 Å. In our tests DD-RSH-CAM gives Cu₂O its measured gap, but makes those of CuCl, CuBr and CuI 0.5 to 0.8 eV too wide.", "With r²SCAN, VASP also ran the states that are stable or nearly so in a larger supercell, of 128 atoms whose images lie 15.6 Å apart, but at a charge of 0, a filled level lies too near an empty one there to be sure that it holds its electrons. So they all keep the first cell's energies, of which that state's is less sure than usual.", "Its levels in DD-RSH-CAM aren't settled, since not every run finished soundly.", "Counting from the valence-band top, the study from r²SCAN's energies, in HSE06's gap of 1.1 eV, has (+2/0) at 0.34 eV; (0/−1) at 0.39 eV. That puts (+2/0) 0.72 eV and (0/−1) 0.67 eV below HSE06's conduction-band bottom.", "These further numbers aren't settled. By DD-RSH-CAM's own states, at +2, 0, −1, −2, −3 and −4, (−1/−2) lies 0.37 eV below the conduction-band bottom."]}, "run_times": {"this_property": ["Our DFT code, r²SCAN DFPT permittivity and Born charges with their ground state (8 atoms, 245 k-points, 10×10×10 k-mesh for the density and further k-points of its own for the field's response): 46 s on 16 vCPUs (AMD EPYC).", "Our DFT code, RPA@r²SCAN dielectric matrix at one q-point with its ground state (8 atoms, 4 k-points, 707 empty bands, 150 eV screening cutoff): 16 s on 16 vCPUs (AMD EPYC).", "Our DFT code, DD-RSH-CAM single point (8 atoms, 5×5×5 k-mesh): 85 s on 16 vCPUs (AMD EPYC).", "Our DFT code, DD-RSH-CAM's screened stand-in single point with band energies (8 atoms, 5×5×5 k-mesh, bands at 2 k-points): 78 s on 16 vCPUs (AMD EPYC).", "Our DFT code, HSE06 single point with band energies (8 atoms, 5×5×5 k-mesh, bands at 2 k-points): 56 s on 16 vCPUs (AMD EPYC).", "Our DFT code, r²SCAN single point with band energies (8 atoms, 147 k-points, bands at 4 k-points): 10 s on 4 vCPUs (AMD EPYC).", "Our DFT code, r²SCAN DFPT permittivity and Born charges with their ground state (8 atoms, 75 k-points): 9.0 min on 4 vCPUs (AMD EPYC).", "Our DFT code, r²SCAN DFPT Γ-point phonons with their ground state (8 atoms, 75 k-points): 8.0 min on 16 vCPUs (AMD EPYC).", "pydefect, finite-size charge corrections, 43 runs: 2 to 3 s each on 4 vCPUs, summing to 1.7 min.", "Its runs, timed or not, include those on the perfect crystal, and the semilocal search for the defect's structures."]}}